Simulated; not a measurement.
{"series": "On LiF(100), M(CH₃)₃ hands one CH₃ to one Li atom, and leaves with one of the surface's halogen atoms", "what_changes": "the central atom M", "about": "These values are gathered from the members' own records, and the series may have further members that aren't given here. A pair of members is compared in the methods that have both. The methods disagree on it if two put it in opposite orders, each by more than any stated margin, and it's otherwise too close to tell if one is within that margin. Signs are counted likewise. A percentage is null where the mean size is within the margin. Agreement between methods doesn't show that they're right.", "quantities": [{"quantity": "the largest rise on the whole way from the reactants to the products, any desorption included, in eV", "methods_and_checks": ["A model of a step in thermal atomic layer etching. Materials and reagents are varied systematically, so this pair needn't be a known or workable etch. A star marks what is bound to the surface. Each gas is the one written molecule, though some would condense or form dimers, as those of Al and Ga do strongly. Plane-wave PAW DFT on slabs in the DFT code, with no zero-point terms. A learned potential proposed the structures, r²SCAN+rVV10 converged them, and any other method is a single point on those. This sort missed our check against the temperatures at which chlorosilanes begin to exchange Cl for F on fluoride powders, which tests only an order. Over 14 cases, the path's highest point over the free reagent in r²SCAN+rVV10 put 16 of 22 like pairs (73%) in the measured order, where the mark was 75% and chance gives 50%. No other reagent or sort of surface was tested. Si(CH₃)₄, which doesn't react, lay above SiCl₄ on 5 of the 5 fluorides that have both values, where the mark was 5 of 6. No single step's measured barrier was found. RPBE has no dispersion term, so can put a state that dispersion binds, as it does a large adsorbed molecule, far too high. The methods' agreement is therefore also counted without it. A search with twice the effort and another seed led DFT to a highest saddle or a product over 0.1 eV lower in 8 of 28 repeated cases (by up to 1.19 eV), and to another sort of outcome in 3. On bare oxides alone, it found a lower one in 4 of 7. "], "members": [{"member": "Al", "note": "F* + Al(CH₃)₃ → CH₃* + AlF(CH₃)₂. Al goes to a bridging F that isn't bonded to that Li atom. Once the gas had left, the ligand moved to another atom. The path was followed only to where the leaving halogen is still bonded to the surface, so a saddle may follow, and the rise may be larger. No saddle was found on its path. Its own record lists a doubt.", "r²SCAN+rVV10": 2.71, "HSE06-D3(BJ)": 2.83, "rev-vdW-DF2": 2.44, "RPBE": 1.73, "ωB97M-V": 2.6}, {"member": "B", "note": "F* + B(CH₃)₃ → CH₃* + BF(CH₃)₂. B goes to a bridging F that isn't bonded to that Li atom. Once the gas had left, the ligand moved to another atom. No saddle was found on its path, and the barrier is unknown."}, {"member": "Ga", "note": "F* + Ga(CH₃)₃ → CH₃* + GaF(CH₃)₂. Ga goes to a bridging F that isn't bonded to that Li atom. Once the gas had left, the ligand moved to another atom. The path was followed only to where the leaving halogen is still bonded to the surface, so a saddle may follow, and the rise may be larger. No saddle was found on its path. Its own record lists a doubt.", "r²SCAN+rVV10": 3.03, "HSE06-D3(BJ)": 3.13, "rev-vdW-DF2": 2.77, "RPBE": 2.26, "ωB97M-V": 2.96}, {"member": "In", "note": "F* + In(CH₃)₃ → CH₃* + InF(CH₃)₂. In goes to a bridging F that isn't bonded to that Li atom. Once the gas had left, the ligand moved to another atom. The path was followed only to where the leaving halogen is still bonded to the surface, so a saddle may follow, and the rise may be larger. No saddle was found on its path. Its own record lists a doubt.", "r²SCAN+rVV10": 3.06, "HSE06-D3(BJ)": 3.23, "rev-vdW-DF2": 2.8, "RPBE": 2.27, "ωB97M-V": 3.05}], "agreement": {"margin": 0.03, "all methods but RPBE": {"on_each_member's_sign": {"agree": 3, "disagree": 0}, "on_each_pair's_order": {"agree": 2, "disagree": 0, "too_close_to_tell": 1}}, "all methods": {"on_each_member's_sign": {"agree": 3, "disagree": 0}, "on_each_pair's_order": {"agree": 2, "disagree": 0, "too_close_to_tell": 1}}, "HSE06-D3(BJ) against r²SCAN+rVV10": {"on_each_member's_sign": {"agree": 3, "disagree": 0}, "on_each_pair's_order": {"agree": 2, "disagree": 0, "too_close_to_tell": 1}, "mean_difference": 0.13, "mean_absolute_difference_as_percent_of_the_mean_size": 4.4, "mean_absolute_difference_in_changes_between_members_as_percent_of_their_mean_size": 20.0}, "rev-vdW-DF2 against r²SCAN+rVV10": {"on_each_member's_sign": {"agree": 3, "disagree": 0}, "on_each_pair's_order": {"agree": 2, "disagree": 0, "too_close_to_tell": 1}, "mean_difference": -0.263, "mean_absolute_difference_as_percent_of_the_mean_size": 9.0, "mean_absolute_difference_in_changes_between_members_as_percent_of_their_mean_size": 2.9}, "ωB97M-V against r²SCAN+rVV10": {"on_each_member's_sign": {"agree": 3, "disagree": 0}, "on_each_pair's_order": {"agree": 2, "disagree": 0, "too_close_to_tell": 1}, "mean_difference": -0.0633, "mean_absolute_difference_as_percent_of_the_mean_size": 2.2, "mean_absolute_difference_in_changes_between_members_as_percent_of_their_mean_size": 28.6}, "RPBE against r²SCAN+rVV10": {"on_each_member's_sign": {"agree": 3, "disagree": 0}, "on_each_pair's_order": {"agree": 2, "disagree": 0, "too_close_to_tell": 1}, "mean_difference": -0.847, "mean_absolute_difference_as_percent_of_the_mean_size": 28.9, "mean_absolute_difference_in_changes_between_members_as_percent_of_their_mean_size": 60.0}}}, {"quantity": "the adsorption energy, in eV", "methods_and_checks": ["A model of a step in thermal atomic layer etching. Materials and reagents are varied systematically, so this pair needn't be a known or workable etch. A star marks what is bound to the surface. Each gas is the one written molecule, though some would condense or form dimers, as those of Al and Ga do strongly. Plane-wave PAW DFT on slabs in the DFT code, with no zero-point terms. A learned potential proposed the structures, r²SCAN+rVV10 converged them, and any other method is a single point on those. This sort missed our check against the temperatures at which chlorosilanes begin to exchange Cl for F on fluoride powders, which tests only an order. Over 14 cases, the path's highest point over the free reagent in r²SCAN+rVV10 put 16 of 22 like pairs (73%) in the measured order, where the mark was 75% and chance gives 50%. No other reagent or sort of surface was tested. Si(CH₃)₄, which doesn't react, lay above SiCl₄ on 5 of the 5 fluorides that have both values, where the mark was 5 of 6. No single step's measured barrier was found. RPBE has no dispersion term, so can put a state that dispersion binds, as it does a large adsorbed molecule, far too high. The methods' agreement is therefore also counted without it. A search with twice the effort and another seed led DFT to a highest saddle or a product over 0.1 eV lower in 8 of 28 repeated cases (by up to 1.19 eV), and to another sort of outcome in 3. On bare oxides alone, it found a lower one in 4 of 7. "], "members": [{"member": "Al", "note": "F* + Al(CH₃)₃ → CH₃* + AlF(CH₃)₂. The gas is bound as an adduct, by its Al to the surface's F. Once the gas had left, the ligand moved to another atom. Its own record lists a doubt.", "r²SCAN+rVV10": -1.23, "HSE06-D3(BJ)": -1.41, "rev-vdW-DF2": -0.97, "RPBE": -0.18, "ωB97M-V": -1.15}, {"member": "B", "note": "F* + B(CH₃)₃ → CH₃* + BF(CH₃)₂. Once the gas had left, the ligand moved to another atom. Its own record lists a doubt.", "r²SCAN+rVV10": -0.44, "HSE06-D3(BJ)": -0.56, "rev-vdW-DF2": -0.31, "RPBE": 0.35, "ωB97M-V": -0.41}, {"member": "Ga", "note": "F* + Ga(CH₃)₃ → CH₃* + GaF(CH₃)₂. The gas is bound as an adduct, by its Ga to the surface's F. Once the gas had left, the ligand moved to another atom. Its own record lists a doubt.", "r²SCAN+rVV10": -0.79, "HSE06-D3(BJ)": -0.95, "rev-vdW-DF2": -0.55, "RPBE": 0.25, "ωB97M-V": -0.71}, {"member": "In", "note": "F* + In(CH₃)₃ → CH₃* + InF(CH₃)₂. The gas is bound as an adduct, by its In to the surface's F. Once the gas had left, the ligand moved to another atom. Its own record lists a doubt.", "r²SCAN+rVV10": -0.79, "HSE06-D3(BJ)": -0.98, "rev-vdW-DF2": -0.56, "RPBE": 0.24, "ωB97M-V": -0.73}], "agreement": {"margin": 0.03, "all methods but RPBE": {"on_each_member's_sign": {"agree": 4, "disagree": 0}, "on_each_pair's_order": {"agree": 5, "disagree": 0, "too_close_to_tell": 1}}, "all methods": {"on_each_member's_sign": {"agree": 1, "disagree": 3}, "on_each_pair's_order": {"agree": 5, "disagree": 0, "too_close_to_tell": 1}}, "HSE06-D3(BJ) against r²SCAN+rVV10": {"on_each_member's_sign": {"agree": 4, "disagree": 0}, "on_each_pair's_order": {"agree": 5, "disagree": 0, "too_close_to_tell": 1}, "mean_difference": -0.162, "mean_absolute_difference_as_percent_of_the_mean_size": 20.0, "mean_absolute_difference_in_changes_between_members_as_percent_of_their_mean_size": 9.7}, "rev-vdW-DF2 against r²SCAN+rVV10": {"on_each_member's_sign": {"agree": 4, "disagree": 0}, "on_each_pair's_order": {"agree": 5, "disagree": 0, "too_close_to_tell": 1}, "mean_difference": 0.215, "mean_absolute_difference_as_percent_of_the_mean_size": 26.5, "mean_absolute_difference_in_changes_between_members_as_percent_of_their_mean_size": 16.9}, "ωB97M-V against r²SCAN+rVV10": {"on_each_member's_sign": {"agree": 4, "disagree": 0}, "on_each_pair's_order": {"agree": 5, "disagree": 0, "too_close_to_tell": 1}, "mean_difference": 0.0625, "mean_absolute_difference_as_percent_of_the_mean_size": 7.7, "mean_absolute_difference_in_changes_between_members_as_percent_of_their_mean_size": 7.2}, "RPBE against r²SCAN+rVV10": {"on_each_member's_sign": {"agree": 1, "disagree": 3}, "on_each_pair's_order": {"agree": 5, "disagree": 0, "too_close_to_tell": 1}, "mean_difference": 0.978, "mean_absolute_difference_as_percent_of_the_mean_size": 120.3, "mean_absolute_difference_in_changes_between_members_as_percent_of_their_mean_size": 33.3}}}, {"quantity": "the reaction energy, in eV", "methods_and_checks": ["A model of a step in thermal atomic layer etching. Materials and reagents are varied systematically, so this pair needn't be a known or workable etch. A star marks what is bound to the surface. Each gas is the one written molecule, though some would condense or form dimers, as those of Al and Ga do strongly. Plane-wave PAW DFT on slabs in the DFT code, with no zero-point terms. A learned potential proposed the structures, r²SCAN+rVV10 converged them, and any other method is a single point on those. This sort missed our check against the temperatures at which chlorosilanes begin to exchange Cl for F on fluoride powders, which tests only an order. Over 14 cases, the path's highest point over the free reagent in r²SCAN+rVV10 put 16 of 22 like pairs (73%) in the measured order, where the mark was 75% and chance gives 50%. No other reagent or sort of surface was tested. Si(CH₃)₄, which doesn't react, lay above SiCl₄ on 5 of the 5 fluorides that have both values, where the mark was 5 of 6. No single step's measured barrier was found. RPBE has no dispersion term, so can put a state that dispersion binds, as it does a large adsorbed molecule, far too high. The methods' agreement is therefore also counted without it. A search with twice the effort and another seed led DFT to a highest saddle or a product over 0.1 eV lower in 8 of 28 repeated cases (by up to 1.19 eV), and to another sort of outcome in 3. On bare oxides alone, it found a lower one in 4 of 7. "], "members": [{"member": "Al", "note": "F* + Al(CH₃)₃ → CH₃* + AlF(CH₃)₂. Once the gas had left, the ligand moved to another atom. Its own record lists a doubt.", "r²SCAN+rVV10": 1.48, "HSE06-D3(BJ)": 1.42, "rev-vdW-DF2": 1.48, "RPBE": 1.55, "ωB97M-V": 1.45}, {"member": "B", "note": "F* + B(CH₃)₃ → CH₃* + BF(CH₃)₂. Once the gas had left, the ligand moved to another atom. Its own record lists a doubt.", "r²SCAN+rVV10": 2.01, "HSE06-D3(BJ)": 1.91, "rev-vdW-DF2": 2.0, "RPBE": 2.03, "ωB97M-V": 1.96}, {"member": "Ga", "note": "F* + Ga(CH₃)₃ → CH₃* + GaF(CH₃)₂. Once the gas had left, the ligand moved to another atom. Its own record lists a doubt.", "r²SCAN+rVV10": 2.24, "HSE06-D3(BJ)": 2.18, "rev-vdW-DF2": 2.22, "RPBE": 2.26, "ωB97M-V": 2.24}, {"member": "In", "note": "F* + In(CH₃)₃ → CH₃* + InF(CH₃)₂. Once the gas had left, the ligand moved to another atom. Its own record lists a doubt.", "r²SCAN+rVV10": 2.27, "HSE06-D3(BJ)": 2.24, "rev-vdW-DF2": 2.24, "RPBE": 2.27, "ωB97M-V": 2.31}], "agreement": {"margin": 0.03, "all methods but RPBE": {"on_each_member's_sign": {"agree": 4, "disagree": 0}, "on_each_pair's_order": {"agree": 5, "disagree": 0, "too_close_to_tell": 1}}, "all methods": {"on_each_member's_sign": {"agree": 4, "disagree": 0}, "on_each_pair's_order": {"agree": 5, "disagree": 0, "too_close_to_tell": 1}}, "HSE06-D3(BJ) against r²SCAN+rVV10": {"on_each_member's_sign": {"agree": 4, "disagree": 0}, "on_each_pair's_order": {"agree": 5, "disagree": 0, "too_close_to_tell": 1}, "mean_difference": -0.0625, "mean_absolute_difference_as_percent_of_the_mean_size": 3.1, "mean_absolute_difference_in_changes_between_members_as_percent_of_their_mean_size": 8.1}, "rev-vdW-DF2 against r²SCAN+rVV10": {"on_each_member's_sign": {"agree": 4, "disagree": 0}, "on_each_pair's_order": {"agree": 5, "disagree": 0, "too_close_to_tell": 1}, "mean_difference": -0.015, "mean_absolute_difference_as_percent_of_the_mean_size": 0.7, "mean_absolute_difference_in_changes_between_members_as_percent_of_their_mean_size": 3.8}, "ωB97M-V against r²SCAN+rVV10": {"on_each_member's_sign": {"agree": 4, "disagree": 0}, "on_each_pair's_order": {"agree": 5, "disagree": 0, "too_close_to_tell": 1}, "mean_difference": -0.01, "mean_absolute_difference_as_percent_of_the_mean_size": 1.5, "mean_absolute_difference_in_changes_between_members_as_percent_of_their_mean_size": 11.5}, "RPBE against r²SCAN+rVV10": {"on_each_member's_sign": {"agree": 4, "disagree": 0}, "on_each_pair's_order": {"agree": 5, "disagree": 0, "too_close_to_tell": 1}, "mean_difference": 0.0275, "mean_absolute_difference_as_percent_of_the_mean_size": 1.4, "mean_absolute_difference_in_changes_between_members_as_percent_of_their_mean_size": 8.1}}}]}